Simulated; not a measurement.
{"material": "amorphous SiO₂/largely crystalline HfO₂ with an oxide layer of 75% Lu and 25% Dy", "family": "dipole layers between amorphous silica and largely crystalline hafnia", "design": {"dopant": "Dy", "codopant": "Lu", "share": 75}, "added_cations_1e14_per_cm2": {"Dy": 1.81, "Lu": 5.44}, "method": "Learned potentials made this structure. NEP89 quenched the two films, and PET-MAD relaxed them, and then, with every mass set to 25 u, melted the middle of the stack at 5000 K, held it at 3200 K for 4.5 ps, cooled it to 1400 K in 9 ps and then to 100 K, and relaxed it. r²SCAN in our DFT code at 500 eV (PAW, Γ point, dipole correction) then relaxed it for up to 12 steps, towards 0.12 eV/Å. Atoms tagged 0 stayed where the potentials put them, and those tagged 2 moved as one body. The undoped stacks' and crystalline oxides' values were calculated beforehand in our DFT code, with the same PAW files. A threshold shift is the vacuum step of a blank, which is the same stack with a layer of HfO₂, less this stack's. The learned potential is poor for open 4f shells, so it melted Y in place of Dy, and only the DFT relaxation tells the two apart. There Dy is trivalent, with its 4f electrons held in the core, so their levels are left out of the gap.", "check_against_measurements": "This method missed its check: for six elements, differences between mean shifts were 0.32 V off, where 0.25 was allowed and predicting no change gives 0.44. That supports a large change's direction, and not its size. The other quantities are unchecked. Measured with Dy alone, in other stacks: about −0.25 V from a 1 nm cap, of which an unknown share reached the interface (Van Elshocht et al., Journal of Vacuum Science and Technology B 27, 209, 2009). No measured shift was compared for Lu.", "limits": "There is no silicon channel, gate metal or fixed charge, and the layer was put at the interface by hand. The potentials have no explicit long-range electrostatics. PET-MAD's energies favour large dipoles more than r²SCAN's do, so it probably exaggerates differences between layers. The slab's free faces can set its gap. The melt's height is fixed by an assumed volume for each oxide, which the added thickness mostly repeats.", "note": "This is one small glass. Its step scatters from glass to glass by 0.6 to 1.2 V, depending on the layer, so only the mean of many is a prediction. A state's shares are as our DFT code divides it among the atoms, and another division would give other shares.", "caution": "Some of these results are doubtful; see the notes after them.", "zero_of_the_shifts": "The blank only adds HfO₂ to HfO₂, which should shift nothing, yet its vacuum step lies 0.26 ± 0.05 V from that of the stack with no layer, for an unknown cause. So the zero of these shifts is unsure by about that much, and those from the blank were mostly more negative than the measured ones.", "threshold_shift_of_all_cells_V": {"mean": -0.384, "standard_error": 0.072, "cells": 127, "mean_from_the_stack_with_no_layer": -0.117}, "r2SCAN": {"vacuum_step_hafnia_less_silica_eV": -0.375, "slab_gap_eV": 3.955, "highest_filled_state_shares": {"O": 0.95, "Si": 0.0, "Hf": 0.04, "Lu": 0.02, "Dy": 0.0}, "lowest_empty_state_shares": {"O": 0.61, "Si": 0.17, "Hf": 0.09, "Lu": 0.12, "Dy": 0.01}, "threshold_shift_V": -1.217, "largest_force_left_eV_per_angstrom": 0.103, "dopants": {"Dy": {"effective_coordination_number": 4.92, "oxygen_bond_angstrom": 2.249, "share_of_its_oxygens_on_Si": 0.18, "share_of_its_oxygens_on_Hf": 0.64}, "Lu": {"effective_coordination_number": 5.13, "oxygen_bond_angstrom": 2.203, "share_of_its_oxygens_on_Si": 0.32, "share_of_its_oxygens_on_Hf": 0.64}}, "Si_O_Si_bridges": 44, "oxygens_on_one_Si": 9, "O_O_bonds": 0}, "structure_from_the_learned_potentials": {"cell_angstrom": [10.5, 10.5, 29.0], "elements": "O O O Si O O Si O O Si Si Si O O Si Si O Si O Si O Si Si Si O O Si O Si O O O Si Si O O Si O O Si O O Si O O O O O O O O O O Si O Si Si O O Si O O O O O O O O Si O O O O O O O Hf Hf Hf Hf Hf Hf O Hf O Hf O O O O Hf O Hf O O O Hf O O Hf O O O O O O Hf Hf O O O O Hf Hf O O O O O O O O O O Hf O O O O O Hf Hf Hf Hf O Hf O Hf O O O O O Hf Lu O O Lu Lu O Dy Lu O O O O O O Lu O O O Dy Lu", "tags": "10010000100000111011110111110010001010000100001011110011000110000111010121122221211111121222112222112211111121212121211121222121221122221212122111111111111111111111", "positions_angstrom": [[1.006, 10.374, 12.657], [1.394, 6.51, 7.492], [8.62, 4.161, 5.235], [0.65, 6.791, 11.049], [8.257, 10.079, 8.774], [5.277, 7.773, 5.706], [3.845, 8.242, 6.274], [9.301, 0.424, 6.673], [4.548, 8.282, 10.287], [4.896, 7.31, 8.985], [1.675, 0.043, 8.86], [8.517, 4.153, 8.363], [9.757, 8.275, 7.406], [2.667, 0.768, 7.823], [8.388, 10.031, 10.387], [7.302, 2.434, 11.062], [6.293, 2.809, 12.242], [6.628, 7.547, 6.56], [4.847, 5.884, 9.786], [2.435, 10.391, 11.927], [4.033, 2.315, 10.036], [7.57, 8.071, 12.19], [4.367, 3.67, 6.277], [3.59, 7.698, 11.464], [9.829, 9.647, 11.019], [8.507, 3.594, 11.544], [8.812, 5.179, 11.113], [2.223, 6.977, 10.878], [2.022, 5.938, 6.11], [6.277, 7.185, 8.127], [7.295, 8.869, 10.818], [3.202, 4.806, 6.143], [3.911, 0.792, 6.813], [8.727, 9.536, 7.324], [6.53, 2.702, 9.635], [3.847, 7.892, 7.878], [10.244, 9.273, 12.687], [3.892, 2.138, 5.855], [4.679, 3.568, 7.867], [0.535, 7.675, 8.213], [0.061, 2.708, 6.404], [9.326, 1.801, 14.066], [7.195, 4.681, 5.905], [7.486, 8.92, 6.493], [1.434, 8.998, 8.456], [0.747, 5.16, 5.393], [8.102, 6.514, 11.761], [3.81, 9.864, 6.032], [10.467, 7.179, 9.647], [7.956, 0.977, 11.019], [8.534, 9.138, 13.005], [3.342, 1.184, 12.405], [7.202, 4.192, 7.443], [10.064, 4.243, 6.054], [6.348, 7.808, 13.207], [6.741, 6.63, 14.322], [5.148, 2.332, 8.795], [7.341, 6.294, 5.844], [0.371, 0.977, 8.659], [3.096, 2.556, 11.383], [2.292, 0.03, 10.333], [2.702, 7.331, 5.52], [9.688, 4.899, 7.506], [8.979, 2.593, 8.479], [5.714, 4.137, 5.427], [10.416, 5.331, 11.332], [1.516, 2.703, 11.325], [8.246, 5.106, 9.62], [9.943, 1.676, 7.528], [6.031, 6.771, 15.79], [5.21, 1.019, 7.809], [3.178, 9.009, 12.329], [9.948, 0.844, 23.765], [6.782, 3.454, 16.078], [7.258, 9.427, 19.438], [1.199, 3.237, 21.749], [2.951, 4.654, 22.231], [1.198, 1.992, 23.337], [8.204, 7.236, 23.34], [3.174, 5.662, 14.093], [6.451, 4.655, 22.23], [8.817, 8.001, 19.81], [3.259, 6.896, 19.591], [8.168, 3.501, 19.596], [9.369, 4.525, 14.116], [10.173, 6.326, 14.28], [6.466, 4.558, 20.172], [8.21, 8.486, 21.758], [1.63, 2.622, 14.646], [1.2, 5.765, 21.95], [9.951, 9.9, 22.243], [1.202, 8.486, 21.757], [1.843, 8.151, 19.696], [9.919, 4.498, 20.09], [9.954, 8.533, 23.72], [2.95, 8.535, 23.713], [8.2, 1.989, 23.335], [2.948, 3.287, 23.706], [2.848, 7.307, 15.006], [6.296, 5.167, 17.074], [9.949, 3.285, 23.711], [4.699, 0.516, 21.946], [9.699, 0.587, 16.856], [0.667, 3.982, 17.74], [3.702, 3.778, 12.28], [2.82, 4.333, 20.082], [4.555, 5.39, 19.584], [8.747, 0.43, 18.606], [4.702, 5.769, 21.942], [4.153, 6.529, 12.456], [6.448, 3.286, 23.701], [9.847, 9.691, 19.935], [2.948, 9.903, 22.239], [6.287, 1.567, 16.744], [2.955, 6.092, 23.759], [8.296, 6.92, 14.608], [8.202, 0.513, 21.951], [1.928, 1.722, 18.507], [2.196, 0.266, 16.105], [9.707, 2.015, 19.401], [2.95, 0.846, 23.762], [1.808, 8.908, 17.858], [1.198, 0.514, 21.952], [4.697, 3.242, 21.747], [6.449, 9.904, 22.239], [4.75, 9.517, 17.784], [6.452, 6.092, 23.758], [4.79, 4.356, 17.939], [8.206, 3.237, 21.749], [8.202, 5.766, 21.947], [6.406, 8.527, 17.82], [3.069, 0.082, 17.978], [4.698, 1.992, 23.331], [4.703, 7.239, 23.337], [9.95, 6.09, 23.763], [9.951, 4.652, 22.235], [0.066, 7.079, 19.467], [1.202, 7.237, 23.341], [2.819, 9.889, 20.042], [6.453, 8.534, 23.711], [1.322, 5.257, 13.581], [4.701, 8.491, 21.755], [6.447, 0.846, 23.759], [1.148, 3.251, 19.55], [10.006, 5.792, 17.835], [10.398, 9.101, 14.404], [0.266, 6.714, 16.081], [7.583, 3.189, 14.089], [1.531, 8.69, 15.771], [6.416, 5.209, 13.598], [0.8, 2.032, 16.534], [0.347, 3.185, 13.111], [4.02, 4.225, 15.079], [5.835, 6.696, 18.514], [7.272, 1.887, 18.576], [0.179, 7.636, 12.395], [7.337, 10.2, 16.893], [8.37, 7.551, 17.958], [8.614, 0.024, 14.982], [4.362, 1.53, 16.76], [8.107, 4.752, 17.987], [6.737, 1.218, 14.823], [3.673, 2.176, 14.682], [5.325, 4.894, 11.609]]}, "structure_after_r2SCAN": {"cell_angstrom": [10.5, 10.5, 29.0], "elements": "O O O Si O O Si O O Si Si Si O O Si Si O Si O Si O Si Si Si O O Si O Si O O O Si Si O O Si O O Si O O Si O O O O O O O O O O Si O Si Si O O Si O O O O O O O O Si O O O O O O O Hf Hf Hf Hf Hf Hf O Hf O Hf O O O O Hf O Hf O O O Hf O O Hf O O O O O O Hf Hf O O O O Hf Hf O O O O O O O O O O Hf O O O O O Hf Hf Hf Hf O Hf O Hf O O O O O Hf Lu O O Lu Lu O Dy Lu O O O O O O Lu O O O Dy Lu", "tags": "10010000100000111011110111110010001010000100001011110011000110000111010121122221211111121222112222112211111121212121211121222121221122221212122111111111111111111111", "positions_angstrom": [[0.956, 10.303, 12.622], [1.394, 6.51, 7.492], [8.62, 4.161, 5.235], [0.667, 6.661, 10.951], [8.257, 10.079, 8.774], [5.277, 7.773, 5.706], [3.845, 8.242, 6.274], [9.301, 0.424, 6.673], [4.54, 8.283, 10.271], [4.896, 7.31, 8.985], [1.675, 0.043, 8.86], [8.517, 4.153, 8.363], [9.757, 8.275, 7.406], [2.667, 0.768, 7.823], [8.377, 9.929, 10.367], [7.308, 2.327, 11.055], [6.339, 2.692, 12.275], [6.628, 7.547, 6.56], [4.868, 5.883, 9.786], [2.408, 10.346, 11.927], [4.056, 2.339, 10.057], [7.572, 7.936, 12.099], [4.367, 3.67, 6.277], [3.562, 7.642, 11.399], [9.852, 9.568, 10.925], [8.538, 3.447, 11.454], [8.842, 5.041, 11.105], [2.236, 6.882, 10.761], [2.022, 5.938, 6.11], [6.277, 7.185, 8.127], [7.327, 8.698, 10.702], [3.202, 4.806, 6.143], [3.911, 0.792, 6.813], [8.727, 9.536, 7.324], [6.536, 2.649, 9.637], [3.847, 7.892, 7.878], [10.245, 9.14, 12.566], [3.892, 2.138, 5.855], [4.679, 3.568, 7.867], [0.535, 7.675, 8.213], [0.061, 2.708, 6.404], [9.481, 1.697, 14.361], [7.195, 4.681, 5.905], [7.486, 8.92, 6.493], [1.434, 8.998, 8.456], [0.747, 5.16, 5.393], [8.162, 6.378, 11.778], [3.81, 9.864, 6.032], [10.443, 7.103, 9.594], [7.908, 0.847, 11.037], [8.521, 9.042, 12.86], [3.355, 1.114, 12.398], [7.202, 4.192, 7.443], [10.064, 4.243, 6.054], [6.308, 7.683, 13.057], [6.686, 6.573, 14.25], [5.148, 2.332, 8.795], [7.341, 6.294, 5.844], [0.371, 0.977, 8.659], [3.135, 2.503, 11.425], [2.288, 0.036, 10.332], [2.702, 7.331, 5.52], [9.688, 4.899, 7.506], [8.979, 2.593, 8.479], [5.714, 4.137, 5.427], [10.454, 5.194, 11.227], [1.567, 2.706, 11.352], [8.216, 5.069, 9.632], [9.943, 1.676, 7.528], [5.916, 6.751, 15.666], [5.21, 1.019, 7.809], [3.1, 8.925, 12.273], [9.672, 0.501, 23.511], [6.159, 2.944, 15.745], [7.079, 9.004, 19.17], [0.923, 2.894, 21.495], [2.676, 4.311, 21.976], [0.923, 1.649, 23.083], [7.929, 6.893, 23.086], [3.11, 5.71, 14.016], [6.175, 4.312, 21.976], [8.57, 7.606, 19.608], [2.988, 6.536, 19.504], [7.837, 3.165, 19.238], [9.279, 4.425, 13.963], [10.062, 6.235, 14.151], [6.224, 4.258, 19.914], [7.934, 8.143, 21.504], [1.812, 2.607, 14.59], [0.925, 5.422, 21.696], [9.676, 9.558, 21.989], [0.926, 8.143, 21.503], [1.6, 7.798, 19.493], [9.558, 4.208, 19.759], [9.679, 8.19, 23.465], [2.674, 8.192, 23.459], [7.924, 1.646, 23.081], [2.672, 2.944, 23.451], [2.863, 7.352, 14.857], [5.7, 4.739, 16.645], [9.673, 2.942, 23.456], [4.424, 0.173, 21.692], [9.683, 0.111, 16.786], [0.386, 3.611, 17.468], [3.789, 3.684, 12.374], [2.52, 3.99, 19.837], [4.286, 5.021, 19.375], [8.588, 0.051, 18.421], [4.426, 5.426, 21.688], [4.12, 6.465, 12.383], [6.172, 2.943, 23.447], [9.635, 9.306, 19.726], [2.672, 9.56, 21.985], [5.994, 0.855, 16.567], [2.679, 5.749, 23.504], [8.223, 6.911, 14.541], [7.926, 0.17, 21.697], [1.732, 1.413, 18.324], [1.96, -0.056, 16.022], [9.431, 1.688, 19.197], [2.674, 0.503, 23.507], [1.861, 8.534, 17.69], [0.922, 0.171, 21.698], [4.422, 2.9, 21.492], [6.174, 9.561, 21.984], [4.851, 9.609, 17.511], [6.176, 5.75, 23.503], [4.458, 3.881, 17.802], [7.93, 2.894, 21.495], [7.927, 5.423, 21.692], [6.202, 8.07, 17.52], [2.908, -0.178, 17.828], [4.423, 1.649, 23.077], [4.427, 6.896, 23.082], [9.675, 5.748, 23.508], [9.676, 4.309, 21.98], [-0.163, 6.767, 19.117], [0.926, 6.894, 23.087], [2.61, 9.565, 19.835], [6.177, 8.192, 23.456], [1.283, 5.212, 13.513], [4.425, 8.148, 21.5], [6.172, 0.503, 23.505], [0.862, 2.918, 19.294], [9.652, 5.387, 17.586], [10.345, 8.841, 14.248], [0.132, 6.472, 15.964], [7.594, 2.888, 14.153], [1.367, 8.459, 15.695], [6.395, 5.106, 13.601], [0.674, 1.708, 16.247], [0.418, 3.124, 13.154], [4.099, 4.523, 15.208], [5.37, 6.312, 18.141], [7.032, 1.457, 18.237], [0.186, 7.522, 12.258], [7.308, 9.642, 16.624], [8.028, 7.025, 17.815], [8.607, -0.312, 14.945], [4.088, 1.293, 16.438], [7.711, 4.266, 17.532], [6.794, 0.815, 14.686], [3.924, 2.405, 14.598], [5.375, 4.844, 11.603]]}, "notes_on_the_results": {"known_limit": "Where our DFT code holds a lanthanide's 4f shell in the core, it uses pslibrary's PAW files with an added f projector. That projector was set by agreement with VASP, so a repeat in VASP isn't wholly independent. "}, "run_times": ["melt and quench of 2 cells with the learned potential PET-MAD, 64 runs (164 atoms): 2,667 to 5,602 s each on 4 vCPUs (AMD EPYC, Intel Xeon).", "r²SCAN relaxation in our DFT code, 127 runs (164 atoms): 112 to 2,844 s each on 16 vCPUs (AMD EPYC, Intel Xeon).", "HSE06 single point in our DFT code, 4 runs (164 atoms): 563 to 2,771 s each on 16 vCPUs (AMD EPYC, Intel Xeon)."]}